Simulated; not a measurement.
{"formula": "Tm2Mn2O7", "space_group": "Fd-3m", "property": "effective masses", "method": {"name": "r²SCAN+U without spin–orbit coupling or phonons, as the bare bands' conductivity masses, averaged over each edge's carriers at 300 K", "program": "Our DFT code and BoltzTraP2 26.3.1", "known_error": "We have no test on magnets, whose masses depend strongly on the functional and the U."}, "notes": ["The distance to the next band is the least at one k-point, among the states within 0.1 eV of the edge.", "A density-of-states mass is that of one band with both spins which would hold as many carriers.", "Real 4f levels, which are left out, can lie within the gap, and then take the place of a band edge.", "The moments are held in their order, which a real crystal may have lost at 300 K. Another order, even of nearly the same energy, can halve or double a heavy mass.", "These masses can depend strongly on the U, and with the same U two codes differed by a quarter in one of our tests. Real carriers in such a crystal may hop as small polarons, which are left out.", "The remaining notes are on the crystal's structure and ground state.", "Tm is calculated as trivalent, with its 4f electrons held in the core, so their moment and levels are left out. Its PAW file is pslibrary's, regenerated with an added f projector that was set by agreement with VASP.", "Tm's empty 4f level may really lie below the conduction band, and narrow the gap.", "In our tests on oxides, the gap in r²SCAN with a U missed measured ones by 0.5 eV on average, and was about as often too wide as too narrow.", "r²SCAN+U can choose the wrong magnetic order, or give one to a crystal that really has none."], "caution": "Some of these results are doubtful; see the notes after them.", "structure": {"origin_choice": 2, "cell": {"a": 9.812}, "sites": [["Tm", "16c", 0, 0, 0], ["Mn", "16d", 0.5, 0.5, 0.5], ["O", "8a", 0.125, 0.125, 0.125], ["O", "48f", 0.4194, 0.125, 0.125]], "relaxed_in": "r²SCAN+U (U = 1.7 eV on Mn)", "starting_structure": "a calculated one from the Materials Project"}, "values": {"electron_mass_mₑ": 1.0, "electron_density_of_states_mass_mₑ": 1.0, "effective_density_of_conduction_states_at_300_K_per_cm3": 2.6e+19, "conduction_bottom_at": "Γ", "distance_to_the_next_conduction_band_of_its_spin_eV": 0.0, "distance_to_the_conduction_bottom_of_the_other_spin_eV": 1.22, "hole_mass_mₑ": 1.6, "hole_density_of_states_mass_mₑ": 4.1, "effective_density_of_valence_states_at_300_K_per_cm3": 2.1e+20, "valence_top_at": "X", "distance_to_the_next_valence_band_of_its_spin_eV": 0.0, "distance_to_the_valence_top_of_the_other_spin_eV": 0.02}, "ground_state": {"method": "r²SCAN+U", "program": "our DFT code", "energy_above_hull_meV_per_atom": 0, "magnetic_order_without_4f_moments": "ferromagnetic"}, "notes_on_the_results": {"notes": ["Two bands of one spin meet at the conduction bottom.", "Two bands of one spin meet at the valence top.", "HSE06 puts the valence top at Γ, so the holes' masses may differ from these."]}, "run_times": {"this_property": ["Our DFT code, r²SCAN+U single point with band energies, 6 runs (22 atoms, 6×6×6 k-mesh, spin-polarised): from 12 s (bands at 11 k-points) to 56 s (bands at 320 k-points) on 16 vCPUs (AMD EPYC), summing to 3.3 min.", "Our DFT code, r²SCAN+U single point with band energies (22 atoms, 6×6×6 k-mesh, bands at 1 k-point, spin-polarised): 19 s on 4 vCPUs (AMD EPYC).", "BoltzTraP2, band interpolation and Boltzmann transport (22 atoms, 11 bands, 221 irreducible k-points): 10 s on 4 vCPUs (AMD EPYC).", "Together these used 54 vCPU-minutes."]}}